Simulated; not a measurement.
{"series": "Knocking Si, kicked without its ligands, off a rearranged form of amorphous SiO₂ with OH, along the normal, after a modification (added HCl)", "what_changes": "the coverage, and with it the site", "about": "These values are gathered from the members' own records, and the series may have further members that aren't given here. A pair of members is compared in the methods that have both. The methods disagree on it if two put it in opposite orders, each by more than any stated margin, and it's otherwise too close to tell if one is within that margin. Signs are counted likewise. A percentage is null where the mean size is within the margin. Agreement between methods doesn't show that they're right.", "quantities": [{"quantity": "the least kick that takes it off, in eV", "methods_and_checks": ["Molecular dynamics in r²SCAN in VASP, on few k-points, with each threshold found to within 3%. Where surfaces are compared, each has one site, chosen for its few bonds to the host, and beside a foreign atom if any is. It needn't be the easiest site. A group's atoms all get the same velocity, and the threshold for a recoil of just one of them could be quite different. A sample was searched again in other functionals. Three thresholds in r²SCAN were checked against electron-beam damage. A threshold's largest part is the energy to free an atom, which was checked by 24 elements' cohesive energies, without zero-point or spin–orbit terms. In r²SCAN those are a mean of 0.36 eV (6%) off, and the differences between elements 0.51 eV (25%), of which 94% have the right sign. The three thresholds meet the marks that were set beforehand, and those differences miss theirs, of 20%. Neither check has a surface of this sort, so it's unchecked."], "members": [{"member": "none: Si from atom 87, with 4 bonds to O", "note": "Si(OH) leaves. Its own record lists doubts.", "r²SCAN": 29.3}, {"member": "2 in the cell, or 1.4 per nm²: Si from atom 63, with 4 bonds to Cl and O", "note": "SiO leaves. It probably has to squeeze past another atom. Its own record lists doubts.", "r²SCAN": 18.0}, {"member": "6 in the cell, or 4.1 per nm²: Si from atom 64, with 4 bonds to Cl and O", "note": "The search was stopped unfinished, for want of computing time. A kick of 21.2 eV took the Si off, as SiCl. One of 16.85 eV didn't. It probably has to squeeze past another atom."}]}, {"quantity": "the frozen removal energy, in eV", "methods_and_checks": ["In VASP, on few k-points. The energy to take the kicked atoms far away with every atom frozen, theirs and the slab's, as single points on the r²SCAN structure. The slab and the free atoms are each neutral, and each the lowest that a few starting spins led to. The other methods start from r²SCAN's electronic states, and only rVV10 has long-range dispersion. Nothing relaxes, so it's more than a desorption energy. It can't be measured."], "members": [{"member": "none: Si from atom 87, with 4 bonds to O", "note": "Its own record lists doubts.", "r²SCAN": 21.07, "r²SCAN+rVV10": 21.2, "PBEsol": 21.32, "RPBE": 19.51, "HSE06": 21.03}, {"member": "2 in the cell, or 1.4 per nm²: Si from atom 63, with 4 bonds to Cl and O", "note": "Its own record lists doubts.", "r²SCAN": 19.8, "r²SCAN+rVV10": 19.93, "PBEsol": 19.92, "RPBE": 18.21, "HSE06": 19.8}, {"member": "6 in the cell, or 4.1 per nm²: Si from atom 64, with 4 bonds to Cl and O", "r²SCAN": 18.55, "r²SCAN+rVV10": 18.67, "PBEsol": 18.67, "RPBE": 17.12, "HSE06": 18.65}], "agreement": {"margin": 0.1, "all methods": {"on_each_member's_sign": {"agree": 3, "disagree": 0}, "on_each_pair's_order": {"agree": 3, "disagree": 0}}, "r²SCAN+rVV10 against r²SCAN": {"on_each_member's_sign": {"agree": 3, "disagree": 0}, "on_each_pair's_order": {"agree": 3, "disagree": 0}, "mean_difference": 0.127, "mean_absolute_difference_as_percent_of_the_mean_size": 0.6, "mean_absolute_difference_in_changes_between_members_as_percent_of_their_mean_size": 0.4}, "PBEsol against r²SCAN": {"on_each_member's_sign": {"agree": 3, "disagree": 0}, "on_each_pair's_order": {"agree": 3, "disagree": 0}, "mean_difference": 0.163, "mean_absolute_difference_as_percent_of_the_mean_size": 0.8, "mean_absolute_difference_in_changes_between_members_as_percent_of_their_mean_size": 5.2}, "RPBE against r²SCAN": {"on_each_member's_sign": {"agree": 3, "disagree": 0}, "on_each_pair's_order": {"agree": 3, "disagree": 0}, "mean_difference": -1.53, "mean_absolute_difference_as_percent_of_the_mean_size": 7.7, "mean_absolute_difference_in_changes_between_members_as_percent_of_their_mean_size": 6.3}, "HSE06 against r²SCAN": {"on_each_member's_sign": {"agree": 3, "disagree": 0}, "on_each_pair's_order": {"agree": 3, "disagree": 0}, "mean_difference": 0.02, "mean_absolute_difference_as_percent_of_the_mean_size": 0.2, "mean_absolute_difference_in_changes_between_members_as_percent_of_their_mean_size": 5.6}}}]}